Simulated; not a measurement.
{"formula": "C16H18O2", "space_group": "Fdd2", "property": "orbital make-up of the electronic states", "method": {"name": "r²SCAN+rVV10, with Löwdin's projections of the states", "program": "our DFT code", "known_error": "In our tests on 61 crystals, our DFT code and VASP agreed within 0.05 eV on a centre and 1 point on a share nine times in ten, but another choice of orbitals often changes a share by 10 to 60% of itself, and typically moves a centre by 0.1 eV, or by 0.3 for an early metal's d and 0.7 for a metal's p."}, "notes": ["Our DFT code projects the states on free atoms' orbitals, made orthogonal by Löwdin's method, and our own script averages over energy, so counts and shares are approximate.", "A shell's centre is the mean energy of the middle 80% of its filled states, over all its element's atoms, and its marks are the means around their 10% and 90% points. Its count includes its share of the bonds, so a formally empty shell has one too.", "What a shell has below the lowest energy that is counted, as in the 2s bands of N, O and F, is left out, so its count can be short.", "Energies are from the valence-band top, and states are counted down to −12 eV. A shell may have gaps between its marks, so its centre is a mean and needn't be a level. Weight in a distant band can pull a mark far out, and the centre too.", "The shares of the highest filled and the lowest empty state are means over any states that are degenerate with them. Those within 0.3 eV can differ, since a flatter band nearby can outweigh that state.", "The rest of the states lies in shells that aren't named, such as most elements' outer s, or in no orbital, as between the atoms.", "The remaining notes are on the crystal's structure and ground state.", "In a crystal of molecules, the gap in r²SCAN+rVV10 was typically 35 to 45% narrower than by G₀W₀ in our tests."], "structure": {"cell": {"a": 15.108, "b": 19.649, "c": 8.575}, "sites": [["C", "16b", 0.0268, 0.1921, 0], ["C", "16b", 0.046, 0.4875, 0.2421], ["C", "16b", 0.0569, 0.3944, 0.8743], ["C", "16b", 0.0614, 0.2301, 0.1227], ["C", "16b", 0.0672, 0.3325, 0.5034], ["C", "16b", 0.0803, 0.447, 0.1206], ["C", "16b", 0.0818, 0.1755, 0.8744], ["C", "16b", 0.1012, 0.002, 0.8676], ["H", "16b", 0.0012, 0.3883, 0.7951], ["H", "16b", 0.0198, 0.243, 0.2212], ["H", "16b", 0.0553, 0.1448, 0.7803], ["H", "16b", 0.0709, 0.3855, 0.5417], ["H", "16b", 0.0746, 0.0328, 0.9616], ["H", "16b", 0.0828, 0.3443, 0.9062], ["H", "16b", 0.097, 0.3315, 0.3874], ["H", "16b", 0.1093, 0.4239, 0.8178], ["H", "16b", 0.1075, 0.3023, 0.5833], ["O", "16b", 0.0227, 0.4295, 0.0063]], "relaxed_in": "r²SCAN+rVV10", "starting_structure": "a measured one from the Crystallography Open Database"}, "values": {"filled_shells": {"C 2p": {"electrons_per_atom": 2.9, "centre_eV": -4.99, "lower_mark_eV": -9.1, "upper_mark_eV": -1.2}, "H 1s": {"electrons_per_atom": 0.7, "centre_eV": -5.51, "lower_mark_eV": -9.6, "upper_mark_eV": -3.0}, "O 2p": {"electrons_per_atom": 4.2, "centre_eV": -4.63, "lower_mark_eV": -8.2, "upper_mark_eV": -1.1}}, "shares_within_0.3_eV_of_the_valence_band_top_percent": {"C 2p": 76, "O 2p": 18, "H 1s": 5, "the rest": 1}, "shares_within_0.3_eV_of_the_conduction_band_bottom_percent": {"C 2p": 88, "H 1s": 6, "O 2p": 1, "the rest": 6}, "shares_of_the_highest_filled_state_percent": {"C 2p": 74, "O 2p": 20, "H 1s": 4, "the rest": 2}, "shares_of_the_lowest_empty_state_percent": {"C 2p": 88, "H 1s": 5, "O 2p": 1, "the rest": 6}}, "ground_state": {"method": "r²SCAN+rVV10", "program": "our DFT code", "energy_above_hull_meV_per_atom": 162, "magnetic_order": "none"}, "run_times": {"this_property": ["Our DFT code, r²SCAN+rVV10 single point with density of states (72 atoms, 4×4×4 k-mesh, 8×8×8 k-mesh for the density of states): 4.4 min on 16 vCPUs (Intel Xeon)."]}}